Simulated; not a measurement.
{"title": "H* + H* → H₂(g), at two bonded surface atoms (Ga–H and N–H) on GaN(10-10), with one Al atom in the nearest like top site that isn't bonded to the site", "sort": "recombinative desorption", "process": "epitaxy on GaN from the vapour, or its doping, pretreatment or contamination", "equation": "H* + H* → H₂(g)", "surface": "GaN(10-10), with one Al atom in the nearest like top site that isn't bonded to the site: the unreconstructed m-plane. It is clean but for the reacting site. The site is two bonded surface atoms (Ga and N), which each bear H. In the equation, * marks a group on the surface.", "series": [{"series": "recombinative desorption, as a guest atom changes (reaction: H* + H* → H₂(g); crystal: GaN; face: (10-10); cover of the other sites: none; at two bonded surface atoms (Ga–H and N–H))", "what_changes": "a guest atom", "here": "with one Al atom in the nearest like top site that isn't bonded to the site"}, {"series": "recombinative desorption, as the reaction changes (crystal: GaN; face: (10-10); cover of the other sites: none; site: two bonded surface atoms; a guest atom: with one Al atom in the nearest like top site that isn't bonded to the site)", "what_changes": "the reaction", "here": "H* + H* → H₂(g), at two bonded surface atoms (Ga–H and N–H)"}], "method": {"slab": "The slab has 6 atomic layers, and was built at the bulk's r²SCAN+rVV10 lattice constants. Its lowest two layers are held, as is the underside's ending of H. The top's reconstruction and cover were chosen, and weren't tested against others. For this record DFT relaxed all but the 48 held atoms of the slab's 114 (AlGa₄₇N₄₈H₁₈), in a periodic cell of 12.71 by 10.35 Å at 90° (1.32 nm²) that is 22.5 Å high.", "dft": "Plane-wave PAW DFT in our DFT code, with a cutoff of 510 eV (around which the plane waves fade out), a 2×2 mesh of k-points shifted from Γ by 0.5 and 0.5 of a step, Gaussian smearing of 0.02 eV and a dipole correction. Each gas is one molecule in a box, at the same cutoff. Structures were converged on r²SCAN+rVV10's own forces, to 0.03 eV/Å unless a doubt says otherwise, by our optimiser, in which a learned potential only chooses the next point. Each energy is then a single point with a search for lower electronic states, magnetic ones included. The values in HSE06-D3(BJ), rev-vdW-DF2, RPBE and ωB97M-V are such single points on r²SCAN+rVV10's structures, and not those methods' own minima or saddles. RPBE has no dispersion term, so can put a state that dispersion binds, as it does a large adsorbed molecule, far too high.", "search": "Paths were searched with the potential PET-MAD (PET-MAD-S 1.6, learned from r²SCAN without spin), with D3(BJ) added. From 1 choice of reacting atoms it relaxed 95 poses with the bonds half made, tried to climb from 1 of them to saddles, and drove the bonds from 10 other starts, and found 11 paths, repeats included. One of the lowest paths was then tried in DFT. Each saddle has a negative curvature in DFT, and was followed down on both sides. A lower path, or another reaction altogether, may exist.", "zero_point_terms": "They are harmonic, from the vibrations of 8 atoms at and around the reacting bonds, with all the others held. Each is for r²SCAN+rVV10's own states, and needn't suit a method whose value is between others.", "warnings": "The optimiser's points go through the program's interface for dynamics, which can warn of a trajectory's energy whenever the search jumps to an unrelated structure. A real change of electronic state at a given structure shows against its single point, and is then listed as a doubt."}, "known_errors": ["This sort of step missed our check against measurements. Against 6 measured barriers to the desorption of H₂ from Si, Ge and diamond, and of HCl and HBr from Ge, with zero-point terms added and the lowest of our mechanisms for each, r²SCAN+rVV10 was off by 0.33 eV on average (15% of their mean size), and too high in 4. On the same structures the error was 0.34 eV (15%) in HSE06-D3(BJ), 0.43 eV (19%) in rev-vdW-DF2, 0.49 eV (21%) in RPBE. Of 8 differences over 0.3 eV between those cases, r²SCAN+rVV10 had the right sign in 8, and was off by 0.63 eV (39%) on average. Most of the references rest on desorption peaks with an assumed prefactor, and are uncertain by about 15%. The largest misses, on diamond, are each for one mechanism. ", "In 94 random steps of this kind, a second search with two to four times the tries found a path more than 0.1 eV lower, or one with no barrier, in 6, where barriers averaged 1.0 eV. Six slower ones hadn't ended, and neither search can find a mechanism that wasn't among its routes.", "On our structures, mostly of non-metals, VASP's single points repeated 133 of r²SCAN+rVV10's barriers to 0.008 eV on average (1% of their mean size), and 159 reaction energies to 0.012 eV (1%). A finer k-mesh moved such values by under 0.01 eV on average (under 1%), and by 0.17 eV at most.", "Energies are electronic ones, extrapolated to no smearing, with no zero-point, thermal or entropy terms and no spin–orbit coupling. They hold for this slab and coverage, and the slab's size wasn't varied for this case."], "reacting_bonds": {"site_and_mechanism": "the two groups join and leave", "bonds_to_form": ["H113–H114"], "bonds_to_break": ["Ga2–H113", "N6–H114"]}, "outcome": "One saddle was found on the path.", "values": [{"quantity": "barrier", "definition": "The energy of the saddle less that of the surface before the step.", "eV": {"r²SCAN+rVV10": 2.48, "HSE06-D3(BJ)": 2.53, "rev-vdW-DF2": 2.4, "RPBE": 2.41, "ωB97M-V": 2.69}, "agreement": "The slab's 4 methods with dispersion span 0.29 eV, or 12% of r²SCAN+rVV10's value.", "zero_point_term_to_add_eV": {"r²SCAN+rVV10": -0.15}}, {"quantity": "reverse barrier", "definition": "The energy of the saddle less that of the path's end.", "eV": {"r²SCAN+rVV10": 0.7, "HSE06-D3(BJ)": 0.69, "rev-vdW-DF2": 0.75, "RPBE": 0.79, "ωB97M-V": 0.83}, "agreement": "The slab's 4 methods with dispersion span 0.14 eV, or 20% of r²SCAN+rVV10's value.", "zero_point_term_to_add_eV": {"r²SCAN+rVV10": -0.01}}, {"quantity": "reaction energy", "definition": "The energy of the products apart less that of the surface before the step. It's negative where the step releases energy. The surface after is the lowest of 2 relaxed forms.", "eV": {"r²SCAN+rVV10": 1.94, "HSE06-D3(BJ)": 2.03, "rev-vdW-DF2": 1.75, "RPBE": 1.58, "ωB97M-V": 2.03}, "agreement": "The slab's 4 methods with dispersion agree on the sign, and span 0.28 eV, or 14% of r²SCAN+rVV10's value. RPBE, without dispersion, has the same sign as r²SCAN+rVV10.", "zero_point_term_to_add_eV": {"r²SCAN+rVV10": -0.24}}, {"quantity": "reaction energy before anything leaves", "definition": "The energy of the path's end less that of the surface before the step.", "eV": {"r²SCAN+rVV10": 1.78, "HSE06-D3(BJ)": 1.85, "rev-vdW-DF2": 1.65, "RPBE": 1.62, "ωB97M-V": 1.85}, "agreement": "The slab's 4 methods with dispersion agree on the sign, and span 0.20 eV, or 11% of r²SCAN+rVV10's value. RPBE, without dispersion, has the same sign as r²SCAN+rVV10.", "zero_point_term_to_add_eV": {"r²SCAN+rVV10": -0.14}}, {"quantity": "desorption energy of what leaves", "definition": "The energy of the products apart less that of the path's end. It includes the surface's relaxation afterwards, and no barrier to it was searched for.", "eV": {"r²SCAN+rVV10": 0.16, "HSE06-D3(BJ)": 0.18, "rev-vdW-DF2": 0.11, "RPBE": -0.04, "ωB97M-V": 0.18}, "agreement": "The slab's 4 methods with dispersion agree on the sign, and span 0.07 eV, or 44% of r²SCAN+rVV10's value. RPBE, without dispersion, has the opposite sign to r²SCAN+rVV10.", "zero_point_term_to_add_eV": {"r²SCAN+rVV10": -0.1}}], "rate_constants": {"about": "log₁₀ of rates in s⁻¹ over one saddle at one site, by harmonic transition-state theory. Each takes its method's energies, and r²SCAN+rVV10's quantum vibrations of the atoms that the zero-point terms cover, with those under 50 cm⁻¹ raised to that. The spread is that of the methods with dispersion. It isn't the whole error, since tunnelling, other paths, anharmonic motion and the other atoms' entropy are left out. None is given where a barrier is too low for the theory, or from a molecule that the method binds by under 3kT. They haven't been checked against measurements, and aren't rates of growth or etching.", "tables": [{"of": "From the surface before the step over the saddle.", "rates": [{"celsius": 700, "log10_per_second": {"r²SCAN+rVV10": 1.2, "HSE06-D3(BJ)": 0.9, "rev-vdW-DF2": 1.6, "RPBE": 1.6, "ωB97M-V": 0.1}, "spread_in_decades": 1.5}, {"celsius": 900, "log10_per_second": {"r²SCAN+rVV10": 3.3, "HSE06-D3(BJ)": 3.1, "rev-vdW-DF2": 3.6, "RPBE": 3.6, "ωB97M-V": 2.4}, "spread_in_decades": 1.2}, {"celsius": 1100, "log10_per_second": {"r²SCAN+rVV10": 4.8, "HSE06-D3(BJ)": 4.6, "rev-vdW-DF2": 5.1, "RPBE": 5.1, "ωB97M-V": 4.0}, "spread_in_decades": 1.1}]}]}, "states": {"about": "All of these are r²SCAN+rVV10's, unless a key names another method. An atom's number is its place in the cell, and a bonded neighbour is any atom within about 1.3 times the sum of the covalent radii, which at a saddle can be a mere contact. Energies count from the surface before the step, with any arriving gas far away. An imaginary wavenumber is from DFT's curvature along a direction that the optimiser's model gave, so its size is a lower limit. Stiff vibrations are the harmonic ones above 1300 cm⁻¹, of the atoms around the reacting bonds alone. A slab's gap and edges are those of the whole thin slab at its k-points, surface states and underside included, so they aren't the material's own. Those points omit Γ, so they can overstate even the slab's gap, and serve only to compare states. Where a molecule has no bound empty level, its LUMO is a state of its box. The dipole is the whole cell's, and is positive where its positive end is on top.", "in_order": [{"state": "the surface before the step", "is": "a minimum", "energy_eV": 0.0, "lengths_Å": {"H113–H114": 2.79, "Ga2–H113": 1.55, "N6–H114": 1.02}, "stiff_vibrations_per_cm": [1982, 3453], "bonded_neighbours_Å": {"Ga2": "H113 1.55, N23 1.97, N22 1.97, N6 1.98", "N6": "H114 1.02, Ga27 1.93, Ga26 1.94, Ga2 1.98", "H113": "Ga2 1.55", "H114": "N6 1.02"}, "bader_charges_e": {"Ga2": 1.51, "N6": -1.48, "H113": -0.38, "H114": 0.36}, "gap_eV": {"r²SCAN+rVV10": 2.71, "HSE06-D3(BJ)": 3.53}, "band_edges_from_the_vacuum_eV": {"r²SCAN+rVV10": {"highest_filled": -5.83, "lowest_empty": -3.12}, "HSE06-D3(BJ)": {"highest_filled": -6.25, "lowest_empty": -2.72}}, "dipole_e_Å": 0.19}, {"state": "the path's start", "is": "a minimum", "energy_eV": 0.0, "lengths_Å": {"H113–H114": 2.8, "Ga2–H113": 1.55, "N6–H114": 1.02}}, {"state": "the saddle", "is": "a saddle", "energy_eV": 2.48, "lengths_Å": {"H113–H114": 0.94, "Ga2–H113": 1.88, "N6–H114": 1.55}, "angles_deg": {"Ga2–H113–H114": 71, "N6–H114–H113": 147}, "imaginary_wavenumber_per_cm": 1190, "stiff_vibrations_per_cm": [1591, 1984], "bonded_neighbours_Å": {"Ga2": "H114 1.81, H113 1.88, N6 1.90, N23 1.90, N22 1.90", "N6": "Ga27 1.88, Ga26 1.89, Ga2 1.90", "H113": "H114 0.94, Ga2 1.88", "H114": "H113 0.94, Ga2 1.81"}, "bader_charges_e": {"Ga2": 1.64, "N6": -1.6, "H113": -0.32, "H114": 0.27}, "gap_eV": {"r²SCAN+rVV10": 2.68, "HSE06-D3(BJ)": 3.5}, "dipole_e_Å": 0.19}, {"state": "the path's end", "is": "a minimum", "energy_eV": 1.78, "lengths_Å": {"H113–H114": 0.76, "Ga2–H113": 2.47, "N6–H114": 3.31}, "stiff_vibrations_per_cm": [4162], "bonded_neighbours_Å": {"Ga2": "N6 1.81, N23 1.90, N22 1.91", "N6": "Ga2 1.81, Ga27 1.88, Ga26 1.89", "H113": "H114 0.76", "H114": "H113 0.76"}, "bader_charges_e": {"Ga2": 1.58, "N6": -1.6, "H113": 0.06, "H114": -0.05}, "gap_eV": {"r²SCAN+rVV10": 2.69, "HSE06-D3(BJ)": 3.51}, "dipole_e_Å": 0.24}, {"state": "the surface after the step", "is": "a minimum", "bonded_neighbours_Å": {"Ga2": "N6 1.81, N23 1.90, N22 1.90", "N6": "Ga2 1.81, Ga27 1.88, Ga26 1.89"}, "bader_charges_e": {"Ga2": 1.55, "N6": -1.59}, "gap_eV": {"r²SCAN+rVV10": 2.67, "HSE06-D3(BJ)": 3.49}, "band_edges_from_the_vacuum_eV": {"r²SCAN+rVV10": {"highest_filled": -5.88, "lowest_empty": -3.21}, "HSE06-D3(BJ)": {"highest_filled": -6.28, "lowest_empty": -2.8}}, "dipole_e_Å": 0.17}, {"state": "the leaving gas", "is": "a molecule of H₂", "lengths_Å": {"H113–H114": 0.74}, "stiff_vibrations_per_cm": [4430], "bonded_neighbours_Å": {"H113": "H114 0.74", "H114": "H113 0.74"}, "bader_charges_e": {"H113": 0.0, "H114": 0.0}, "homo_lumo_gap_eV": {"r²SCAN+rVV10": 10.91, "HSE06-D3(BJ)": 11.48}}]}, "structures": {"about": "Positions in Å of the reacting groups and the atoms that hold them, with the vacuum along +z. The slab is periodic in its plane, so two bonded atoms may be printed a cell apart. The minima and saddles are r²SCAN+rVV10's.", "the path's start": "Ga2 4.75 2.52 14.03; N6 4.76 4.50 13.86; N22 3.17 1.94 13.00; N23 6.32 1.93 13.00; Ga26 3.13 5.11 13.03; Ga27 6.39 5.12 13.02; H113 4.75 2.11 15.52; H114 4.77 4.82 14.83", "the saddle": "Ga2 4.75 2.63 13.71; N6 4.76 4.52 13.88; N22 3.14 1.91 13.01; N23 6.36 1.90 12.99; Ga26 3.17 5.12 13.08; Ga27 6.35 5.13 13.07; H113 4.75 2.82 15.58; H114 4.76 3.68 15.19", "the path's end": "Ga2 4.76 2.72 13.66; N6 4.76 4.51 13.90; N22 3.15 1.92 13.01; N23 6.35 1.90 13.00; Ga26 3.17 5.12 13.09; Ga27 6.35 5.13 13.09; H113 4.77 1.20 15.61; H114 4.77 1.89 15.91"}, "run_times": ["relaxations with the learned potential PET-MAD and D3(BJ) (114 atoms): 59 s on 8 vCPUs (Intel Xeon).", "search for the step's paths with the learned potential PET-MAD and D3(BJ) (114 atoms): 629 s on 16 vCPUs (AMD EPYC).", "r²SCAN+rVV10 relaxation in our DFT code, with the learned potential PET-MAD choosing the steps, 3 runs (112 to 114 atoms): 85 to 141 s each on 16 vCPUs (AMD EPYC, Intel Xeon).", "r²SCAN+rVV10 single point in our DFT code, with a search for lower electronic states, 7 runs (112 to 114 atoms): 141 to 383 s each on 16 vCPUs (AMD EPYC, Intel Xeon, Intel Xeon 6975P-C).", "r²SCAN+rVV10 search for saddles and their ends in our DFT code, with the learned potential PET-MAD choosing the steps (114 atoms): 573 s on 16 vCPUs (Intel Xeon).", "r²SCAN+rVV10 relaxation of a molecule in our DFT code, with the learned potential PET-MAD choosing the steps (2 atoms): 15 s on 8 vCPUs (AMD EPYC).", "r²SCAN+rVV10 single point of a molecule in our DFT code, with a search for lower electronic states (2 atoms): 21 s on 8 vCPUs (AMD EPYC 9755).", "rev-vdW-DF2 single point of a molecule in our DFT code, with a search for lower electronic states (2 atoms): 11 s on 8 vCPUs (AMD EPYC 9755).", "RPBE single point of a molecule in our DFT code, with a search for lower electronic states (2 atoms): 7 s on 8 vCPUs (AMD EPYC 9755).", "HSE06-D3(BJ) single point of a molecule in our DFT code, with a search for lower electronic states (2 atoms): 9 s on 8 vCPUs (AMD EPYC).", "ωB97M-V single point of a molecule in our DFT code, with a search for lower electronic states (2 atoms): 87 s on 8 vCPUs (Intel Xeon).", "rev-vdW-DF2 single point in our DFT code, with a search for lower electronic states (114 atoms): 100 s on 16 vCPUs (AMD EPYC).", "RPBE single point in our DFT code, with a search for lower electronic states (114 atoms): 445 s on 16 vCPUs (Intel Xeon).", "HSE06-D3(BJ) single point in our DFT code, with a search for lower electronic states (114 atoms): 25 s on one H100.", "ωB97M-V single point in our DFT code, with a search for lower electronic states (114 atoms): 51 s on one H100.", "rev-vdW-DF2 single points on 3 structures in our DFT code, with a search for lower electronic states (114 atoms): 206 s on 16 vCPUs (AMD EPYC).", "RPBE single points on 3 structures in our DFT code, with a search for lower electronic states (114 atoms): 542 s on 16 vCPUs (Intel Xeon).", "HSE06-D3(BJ) single points on 3 structures in our DFT code, with a search for lower electronic states (114 atoms): 66 s on one H100.", "ωB97M-V single points on 3 structures in our DFT code, with a search for lower electronic states (114 atoms): 168 s on one H100.", "r²SCAN+rVV10 force constants by finite differences in our DFT code, 4 runs (112 to 114 atoms): 549 to 1,237 s each on 16 vCPUs (AMD EPYC, AMD EPYC 9755, Intel Xeon).", "r²SCAN+rVV10 force constants by finite differences in our DFT code (2 atoms): 64 s on 8 vCPUs (Intel Xeon)."]}